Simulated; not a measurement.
{"formula": "BaZnGa", "space_group": "Imm2", "property": "orbital make-up of the electronic states", "method": {"name": "r²SCAN, with Löwdin's projections of the states", "program": "our DFT code", "known_error": "In our tests on 61 crystals, our DFT code and VASP agreed within 0.05 eV on a centre and 1 point on a share nine times in ten, but another choice of orbitals often changes a share by 10 to 60% of itself, and typically moves a centre by 0.1 eV, or by 0.3 for an early metal's d and 0.7 for a metal's p."}, "notes": ["Our DFT code projects the states on free atoms' orbitals, made orthogonal by Löwdin's method, and our own script averages over energy, so counts and shares are approximate.", "A shell's centre is the mean energy of the middle 80% of its filled states, over all its element's atoms, and its marks are the means around their 10% and 90% points. Its count includes its share of the bonds, so a formally empty shell has one too.", "In our tests against measurement (in arXiv:1505.05245 and arXiv:2007.11150), r²SCAN put the d states of Zn and Cd 1.6 to 3.2 eV too high.", "Energies are from the Fermi level, and states are counted down to −17 eV. A shell may have gaps between its marks, so its centre is a mean and needn't be a level. Weight in a distant band can pull a mark far out, and the centre too.", "Densities of states are of both spins, and are converged to about 5%, except beside narrow peaks and in dips. Those at the Fermi level are averaged over about 0.1 eV, so beside a steep edge they take in its tail.", "The rest of the states lies in shells that aren't named, such as most elements' outer s, or in no orbital, as between the atoms. Most metals' empty p shells aren't projected on, so their neighbours' counts and shares take in part of that weight.", "The empty d shell of Ba is projected on for the shares, and not for the counts.", "The d shell of Ba is wide enough to take in part of the neighbours' states, so its weight at the Fermi level can be too high.", "These states are calculated without spin–orbit coupling, which would split Ba 5p."], "structure": {"cell": {"a": 4.808, "b": 8.16, "c": 8.046}, "sites": [["Ba", "2a", 0, 0, 0], ["Ba", "2b", 0, 0.5, 0.0919], ["Zn", "4d", 0, 0.2001, 0.3842], ["Ga", "4d", 0, 0.3242, 0.7181]], "relaxed_in": "r²SCAN", "starting_structure": "a calculated one from the Alexandria database"}, "values": {"filled_shells": {"Ba 5p": {"electrons_per_atom": 6.0, "centre_eV": -13.87, "lower_mark_eV": -14.2, "upper_mark_eV": -13.2}, "Zn 3d": {"electrons_per_atom": 10.0, "centre_eV": -7.37, "lower_mark_eV": -7.5, "upper_mark_eV": -7.2}, "Ga 4s": {"electrons_per_atom": 1.6, "centre_eV": -5.86, "lower_mark_eV": -7.7, "upper_mark_eV": -2.7}, "Ga 4p": {"electrons_per_atom": 3.2, "centre_eV": -1.79, "lower_mark_eV": -6.4, "upper_mark_eV": -0.4}}, "states_at_the_fermi_level_per_eV_per_atom": 0.43, "mean_states_per_eV_per_atom_in_ranges_from_the_fermi_level": {"−1.5 to 0 eV": 0.6, "−0.3 to 0 eV": 0.34, "0 to 0.3 eV": 0.76, "0 to 1.5 eV": 0.55}, "shares_at_the_fermi_level_percent": {"Ba 5d": 49, "Ga 4p": 28, "Ga 4s": 2, "the rest": 21}, "states_at_the_fermi_level_per_eV_per_atom_of_its_element": {"Ba 5d": 0.63, "Zn 3d": 0.006, "Ga 4s": 0.022, "Ga 4p": 0.35}}, "ground_state": {"method": "r²SCAN", "program": "our DFT code", "energy_above_hull_meV_per_atom": 42, "magnetic_order": "none"}, "notes_on_the_results": {"notes": ["Within 1.5 eV of the Fermi level the density of states, per eV and atom and averaged over about 0.1 eV, is highest (1.07) at +1.45 eV. Within 1.5 eV of the Fermi level it is lowest (0.17) at +0.70 eV."]}, "run_times": {"this_property": ["Our DFT code, r²SCAN single point with density of states, 2 runs (6 atoms, 9×9×9 k-mesh, 16×16×16 k-mesh for the density of states): 54 to 58 s each on 16 vCPUs (AMD EPYC).", "Of these, the runs added for the analysis of the shells (methods run: r²SCAN) used 14 vCPU-minutes.", "Of these, the runs added for the analysis of the Fermi level (methods run: r²SCAN) used 15 vCPU-minutes.", "A calculation may also rest on runs that weren't added for it."]}}